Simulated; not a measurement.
{"property": "capture of carriers at a defect's level", "host": "β-Si₃N₄", "formula": "Si3N4", "space_group": "P6_3/m", "defect": "C on a site of Si next to Ge on a site of Si", "symbol": "C_Si–Ge_Si", "level": "(0/-1)", "series": ["Capture at the levels of C_Si–Ge_Si in β-Si₃N₄", "Capture at the (0/-1) level of C_Si in β-Si₃N₄, alone and with a neighbouring defect", "Capture at the (0/-1) level of Ge_Si in β-Si₃N₄, alone and with a neighbouring defect"], "method": "Every value is calculated by DFT, and not measured, in our plane-wave PAW DFT code. Each is under its method's name: the screened hybrid HSE06; DD-r²SCAN, which is r²SCAN with a share of 1/ε∞ = 0.248 of unscreened exact exchange; the middle-range hybrid HISS; or plain r²SCAN, whose gap is too narrow. The cell has 168 sites, on r²SCAN's lattice, with one mean-value k-point and smooth cutoffs centred on 480 eV (HSE06 and HISS) and 510 eV (DD-r²SCAN and r²SCAN). Each charge's start came from a search of many sites, shapes and spins in r²SCAN and HSE06, on an earlier build. HSE06 relaxed those starts. To find two states that a downhill path joins, one charge's structure is then given the other charge and relaxed. Each method relaxed both states at those spins, and followed each along the line through the minima, with closed shells kept unpolarised. Lower electronic states were searched for at both minima's structures, and not at the other points. The points take a looser SCF tolerance than the default, which moved a test's energy by under 0.2 meV. Where the carrier leaves its orbital on the defect, the difference of the two curves is extended as a straight line. Levels have Kumagai and Oba's correction (Phys. Rev. B 89, 195205), and count from that method's own band edges. The ions beyond the cell are added, as a second vibration that a point charge displaces, to the relaxation energies, Huang–Rhys factors, light, barriers and cross-sections. Cross-sections follow Alkauskas, Yan and Van de Walle (Phys. Rev. B 90, 075202), on each method's anharmonic curves. All take HSE06's electron–phonon coupling with the bands within 26 meV of the edge, uncorrected for the cell's charge, and a point charge's Sommerfeld factor at HSE06's harmonic mean mass. That analysis is by our own code. There is no spin–orbit coupling, dispersion term, vibrational entropy or narrowing of the gap by vibrations.", "lab_check": {"result": "This kind missed most of the marks that were set before it was compared with measurements. Only its levels passed. The figures are HSE06's, mostly for Si, Ge and GaN, and no gate oxide or silicon nitride was checked.", "levels": "Passed in HSE06 and DD-r²SCAN, and missed in the other two. 55 of 57 were found, and missed by 0.13 eV on average (10% of the gap), and by up to 0.67. DD-r²SCAN's missed by 0.13, HISS's by 0.18 and r²SCAN's by 0.28. Differences within a host missed by 0.14 eV, which is 90% of their mean size, though those over 0.2 eV had the right sign in 93% of pairs. The only three in oxides (Ga₂O₃ and ZnO) were all about 0.4 eV too shallow (34 to 71% of their depth). HSE06's gaps of GaN and AlN are 8% too narrow, and the other hybrids' 5 to 16% too wide. Oxides' gaps may be further off.", "relaxation_energies": "Missed. 20 were too large by 0.17 eV on average (53% of the measured mean), as an offset and not a factor, and the other hybrids' were larger still. In GaN about 0.07 eV of that comes from how the measured ones are defined. Changes within a host were good to 28%, and those over 0.1 eV had the right sign in 96% of pairs. Ten phonon energies were 37% too low, largely as they leave out the ions beyond the cell.", "light": "Missed. All 16 energies were too low, by 0.45 eV on average (17%; DD-r²SCAN's missed by 12% and HISS's by 11%) and by up to 1.3 in ZnO, though changes over 0.2 eV within a host all had the right sign. Ten widths in GaN were within 11% on average, but their order was unreliable.", "cross_sections": "Missed badly. 30 of 44 got a value. The 16 that release under three times their relaxation energy were off by a median factor of 10, and by up to 10⁵. The other 14 were off by a median factor of about 6,000, and by up to 10¹⁰ or more, nearly all too low, as were all 7 at attractive centres.", "barriers": "Missed. The cross-sections' own had a value for only 11, which missed by 0.02 eV on average, or as much as their size. Of the 16 classical barriers on the curves, 8 were under 0.1 eV, and the rest were 0.12 to 2.3 eV. So a high barrier or a small cross-section here doesn't show that the real capture is slow."}, "known_error": "A random sample, of 69 levels of 25 defects, was repeated in HSE06 in a cell about twice as large, at one k-point. In gaps over 2 eV the levels moved by 0.3% of the gap on average, the relaxation energies by 1.5% of their mean and the barriers by 5% of theirs. In narrower gaps those were 1.3%, 7% and 27%, the last mostly in a few cases. Cross-sections typically moved under twofold, but at worst by over 10⁵ (in Ge). By the later, fuller set of those repeats, about one in nine distances between the minima, and one in seven Huang–Rhys factors, moved by 10% or more. Searching 26 crossings in all coordinates changed their barriers by about 20% of their mean, and lowered 5 by over 0.1 eV. In a small cell, VASP's HSE06 repeated 172 sums of the two relaxation energies to 0.3% of their mean in the wider gaps, and to 0.5% in the narrower. In one more it ended in another electronic state, and was 55% higher. A barrier that rests on an extended curve is rough. Searching 61 defects again, with three times the random moves, found a lower state at 7 of their 183 stable charges (4%).", "definitions": "Q is the mass-weighted distance along the straight line from the higher charge's minimum (x = 0) to the lower's (x = 1). A charge's relaxation energy is its energy at the other's structure above its own minimum. Its phonon energy is from the cell's curvature along Q about that minimum, and its Huang–Rhys factor counts the phonons in its relaxation. A barrier on the curves is the least classical energy at which the two states meet, with the carrier at its band's edge. Tunnelling or a crossing off the line can make a real activation energy far lower, and a repulsive centre's field adds to it. Marcus's is (released − λ)²/4λ, for the mean relaxation energy λ, where the two are within twofold. A capture is inverted if it releases more than the final charge's relaxation energy. Light's energies are vertical ones, between the level and that band's edge. They're given where they lie in the gap and both charges keep the carrier on the defect, and don't show that it glows. A width is at half height, for a Gaussian. It takes one vibration along the line for all those in the cell, and so is narrower than they would give wherever soft and stiff ones both take part. A cross-section is for direct capture by many phonons alone, into one final structure, and is the coefficient over √(3kT/m), with the density-of-states mass. It leaves out capture through excited or hydrogen-like states, other vibrations, Auger capture and light, so a real one can be far larger. The carrier is taken to be in its band, though many oxides trap holes by themselves. A host's atom between the sites, with an empty site beside it, has sometimes just swung aside by about 1 Å, with its bonds whole. A small v is a vacancy.", "notes_with_values_in_HSE06_unless_they_name_another_method": ["Some of these results are doubtful; see the notes after them."], "band_gap_eV": {"HSE06": 5.77, "DD-r²SCAN": 6.95, "HISS": 6.62, "r²SCAN": 4.99}, "level_above_valence_band_eV": {"HSE06": 4.09, "DD-r²SCAN": 4.44, "HISS": 4.51, "r²SCAN": 3.33}, "distance_between_the_minima_u½Å": {"HSE06": 3.42, "DD-r²SCAN": 3.44, "HISS": 3.5, "r²SCAN": 3.32}, "longest_move_of_an_atom_Å": {"HSE06": 0.51, "DD-r²SCAN": 0.5, "HISS": 0.51, "r²SCAN": 0.49}, "part_of_each_relaxation_energy_from_ions_beyond_the_cell_eV": 0.21, "states": [{"charge": 0, "net_spin_μB": 0, "structure_in_HSE06": "One Ge lies on a 4-fold site of Si, with 4 N at 1.81 to 1.86 Å. One C lies on a 4-fold site of Si, with 4 N at 1.51 to 1.54 Å. Those two atoms are 2.97 Å apart.", "relaxation_energy_eV": {"HSE06": 1.51, "DD-r²SCAN": 1.49, "HISS": 1.62, "r²SCAN": 1.33}, "phonon_energy_meV": {"HSE06": 70, "DD-r²SCAN": 69, "HISS": 73, "r²SCAN": 64}, "Huang_Rhys_factor": {"HSE06": 20.0, "DD-r²SCAN": 20.0, "HISS": 21.0, "r²SCAN": 19.0}}, {"charge": -1, "net_spin_μB": 1, "structure_in_HSE06": "One Ge lies on a 4-fold site of Si, with 4 N at 1.81 to 1.88 Å. One C lies 0.54 Å from a 4-fold site of Si, with 3 N at 1.43 to 1.45 Å. Those two atoms are 3.02 Å apart.", "relaxation_is_a_rough_one_from_an_extended_curve_in": "HSE06, DD-r²SCAN, HISS and r²SCAN", "relaxation_energy_eV": {"HSE06": 2.1, "DD-r²SCAN": 2.54, "HISS": 2.63, "r²SCAN": 2.06}, "phonon_energy_meV": {"HSE06": 40, "DD-r²SCAN": 42, "HISS": 42, "r²SCAN": 41}, "Huang_Rhys_factor": {"HSE06": 49.0, "DD-r²SCAN": 57.0, "HISS": 59.0, "r²SCAN": 47.0}}], "electron_capture": {"reaction": "C_Si–Ge_Si(0) + e⁻ → C_Si–Ge_Si(-1)", "centre": "neutral", "energy_released_eV": {"HSE06": 1.67, "DD-r²SCAN": 2.51, "HISS": 2.11, "r²SCAN": 1.66}, "barrier_rests_on_an_extended_curve_in": "HSE06, DD-r²SCAN, HISS and r²SCAN", "barrier_on_the_curves_eV": {"HSE06": 0.05, "DD-r²SCAN": 0.0, "HISS": 0.06, "r²SCAN": 0.04}, "Marcus's_barrier_eV": {"HSE06": 0.0, "DD-r²SCAN": 0.03, "HISS": 0.0, "r²SCAN": 0.0}, "absorbed_light_that_frees_the_carrier_eV": {"HSE06": 3.19, "DD-r²SCAN": 4.0, "HISS": 3.74, "r²SCAN": 2.99}, "direct_multiphonon_cross_section_at_300_K_cm²": {"HSE06": 2.7e-15, "DD-r²SCAN": 9.3e-15, "HISS": 2.1e-15, "r²SCAN": 3.1e-15}, "its_range_among_the_hybrids_in_decades": 0.6, "in_HSE06": {"coupling_eV_per_u½Å": 0.022, "coupling_taken_at": "C_Si–Ge_Si(-1)", "Sommerfeld_factor_at_300_K": 1.0, "coefficient_at_300_K_cm³_per_s": 3.8e-08, "cross_section_cm²": {"150 K": 3.5e-15, "450 K": 2.5e-15}, "its_activation_energy_near_300_K_eV": -0.01}}, "hole_capture": {"reaction": "C_Si–Ge_Si(-1) + h⁺ → C_Si–Ge_Si(0)", "centre": "attractive", "energy_released_eV": {"HSE06": 4.09, "DD-r²SCAN": 4.44, "HISS": 4.51, "r²SCAN": 3.33}, "barrier_on_the_curves_eV": {"HSE06": "not found, as too few points count", "DD-r²SCAN": "not found, as too few points count", "HISS": "over 2.5"}, "Marcus's_barrier_eV": {"HSE06": 0.72, "DD-r²SCAN": 0.73, "HISS": 0.67, "r²SCAN": 0.39}, "emitted_light_eV": {"HSE06": 2.58, "DD-r²SCAN": 2.95, "HISS": 2.89, "r²SCAN": 2.0}, "its_width_at_0_K_eV": {"HSE06": 0.46, "DD-r²SCAN": 0.46, "HISS": 0.46, "r²SCAN": 0.46}, "doubts_on_the_cross_section": "An attractive centre often captures much faster through its hydrogen-like states.", "direct_multiphonon_cross_section_at_300_K_cm²": {"HISS": "under 1e-24", "r²SCAN": 1.2e-23}, "in_HSE06": {"coupling_eV_per_u½Å": 0.057, "coupling_taken_at": "C_Si–Ge_Si(-1)", "Sommerfeld_factor_at_300_K": 21.0}}, "agreement_between_methods": {"the_level_lies": {"in the gap's upper half": "HSE06, DD-r²SCAN, HISS and r²SCAN"}, "the_lower_barrier_on_the_curves_is": {"the electron's": "HISS and r²SCAN"}, "the_electron's_capture_is": {"not inverted": "HSE06, DD-r²SCAN, HISS and r²SCAN"}, "the_hole's_capture_is": {"inverted": "HSE06, DD-r²SCAN, HISS and r²SCAN"}, "range_of_λ_among_the_hybrids_as_percent_of_its_mean": 16}, "atoms_in_HSE06": {"orbital_that_takes_the_carrier": "By Löwdin's projections at x = 0.4 and one k-point, which can make like atoms differ, it has 41% on C1 (mostly p) and 16% on N4 (mostly p), and 3% on the half of the atoms that is furthest from the defect.", "bonds_and_near_distances_that_change_most_Å_from_0_to_-1": ["N4–C1 1.543 → 2.455", "Si2–N4 1.783 → 1.625", "N4–Si4 1.775 → 1.628", "N1–C1 1.510 → 1.429", "N2–C1 1.513 → 1.436", "N3–C1 1.527 → 1.452"], "columns": "atom | place at x = 0, in Å from the defect's middle | move to x = 1, in Å | moments at x = 0 and 1, in μB | Bader charges likewise", "nearest_atoms": ["Ge1 | -1.07 -0.73 -0.72 | 0.08 0.06 0.02 | 0.00 0.04 | 2.24 2.21", "C1 | 1.07 0.73 0.72 | 0.03 -0.27 0.43 | 0.00 0.49 | 1.22 1.12", "N1 | -0.15 -0.16 0.78 | 0.02 -0.08 0.12 | 0.00 0.05 | -1.67 -1.73", "N2 | 2.29 -0.16 0.71 | 0.02 -0.08 0.12 | 0.00 0.07 | -1.88 -1.92", "N3 | 1.06 1.59 1.99 | 0.02 -0.05 0.13 | 0.00 0.05 | -1.88 -1.95", "N4 | 1.03 1.58 -0.57 | 0.07 0.21 -0.35 | 0.00 0.04 | -1.88 -2.28", "N5 | -0.29 -0.25 -2.28 | 0.03 0.00 -0.03 | 0.00 0.01 | -2.16 -2.15", "N6 | -1.35 -2.54 -0.73 | 0.02 0.04 0.01 | 0.00 0.00 | -2.15 -2.17", "N7 | -2.76 -0.02 -0.74 | 0.03 0.01 0.01 | 0.00 0.01 | -2.18 -2.18", "Si1 | 1.09 0.73 3.54 | -0.01 -0.03 0.10 | 0.00 0.04 | 3.18 3.18", "Si2 | 1.11 0.74 -2.14 | 0.01 0.09 -0.09 | 0.00 0.01 | 3.18 3.19", "Si3 | 0.85 3.35 2.10 | 0.00 -0.05 -0.04 | 0.00 0.02 | 3.18 3.17", "Si4 | 0.84 3.34 -0.70 | 0.01 0.05 -0.12 | 0.00 0.01 | 3.17 3.18", "N8 | 0.01 3.79 -2.17 | 0.00 0.17 -0.09 | 0.00 0.00 | -2.38 -2.40"]}, "curves_in_HSE06": {"columns": "x | Q in u½Å | the cell's energy in eV above its own minimum, of C_Si–Ge_Si(0) | of C_Si–Ge_Si(-1). Brackets mark a point that the curve leaves out, as one charge's electrons are changing their state there or before it, and a dash one that wasn't obtained.", "points": ["-0.43 | -1.46 | 2.685 | (4.219)", "-0.35 | -1.18 | 1.457 | (3.055)", "-0.25 | -0.85 | 0.616 | (2.254)", "-0.21 | -0.70 | 0.379 | (2.027)", "0.00 | 0.00 | 0.000 | (1.611)", "0.20 | 0.68 | 0.164 | 1.355", "0.40 | 1.37 | 0.458 | 0.835", "0.60 | 2.05 | 0.745 | 0.372", "0.80 | 2.74 | 1.013 | 0.091", "1.00 | 3.42 | 1.305 | 0.000", "1.25 | 4.27 | 1.787 | 0.133", "1.53 | 5.22 | 2.619 | 0.598", "1.80 | 6.17 | 3.836 | 1.411", "2.08 | 7.13 | (5.455) | 2.613"]}, "host_crystal": {"primitive_cell_Å": ["0.0000 0.0000 -2.9061", "3.8027 -6.5865 0.0000", "-7.6055 0.0000 0.0000"], "supercell_matrix": [[0, 2, 1], [0, 1, -1], [-4, -1, 0]], "nearest_image_Å": 13.2, "means_over_directions_in_r²SCAN": {"optical_permittivity": 4.02, "static_permittivity": 7.75, "mean_longitudinal_optical_phonon_meV": 130}, "masses_of_one_band_and_valley_in_HSE06": {"electron": {"density_of_states": 0.71, "harmonic_mean": 0.47}, "hole": {"density_of_states": 1.0, "harmonic_mean": 0.96}}}, "notes_on_the_results": {"notes_with_values_in_HSE06_unless_they_name_another_method": ["This C_Si–Ge_Si(0) lies 0.02 eV above the lowest that was found at that charge. The level between the two charges' lowest states is at 4.12 eV from the valence band's edge.", "In HISS the bound on the hole's barrier holds only on this straight line. Two parabolas with the mean relaxation energy would cross at under half that height, so a bent path may be far lower."]}, "run_times": ["HSE06 relaxation and search for lower electronic states in our DFT code, 3 runs (168 atoms): 19 s each on one H100.", "HSE06 in our DFT code: both charges' relaxations, the points of both curves, and the searches for lower electronic states (168 atoms): 138 s on one H100.", "HSE06 relaxation of the perfect supercell, and band edges in the primitive cell, in our DFT code (168 atoms): 27 s on one H200.", "HSE06 electron–phonon couplings with the band edges in our DFT code (168 atoms): 123 s on one H100.", "DD-r²SCAN in our DFT code: both charges' relaxations, the points of both curves, and the searches for lower electronic states (168 atoms): 171 s on one H100.", "DD-r²SCAN relaxation of the perfect supercell, and band edges in the primitive cell, in our DFT code (168 atoms): 17 s on one H200.", "HISS in our DFT code: both charges' relaxations, the points of both curves, and the searches for lower electronic states (168 atoms): 214 s on one H100.", "HISS relaxation of the perfect supercell, and band edges in the primitive cell, in our DFT code (168 atoms): 37 s on one H200.", "r²SCAN in our DFT code: both charges' relaxations, the points of both curves, and the searches for lower electronic states (168 atoms): 583 s on 32 vCPUs (AMD EPYC 9755).", "r²SCAN relaxation of the perfect supercell, and band edges in the primitive cell, in our DFT code (168 atoms): 12 s on 32 vCPUs (AMD EPYC)."]}